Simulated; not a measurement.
{"material": "amorphous SiO₂/largely crystalline HfO₂ with an oxide layer of Li, at 3.6×10¹⁴ cations/cm²", "family": "thinner and thicker dipole layers between amorphous silica and largely crystalline hafnia", "design": {"dopant": "Li", "codopant": null, "share": 50, "cations": 4}, "added_cations_1e14_per_cm2": {"Li": 3.63}, "method": "Learned potentials made this structure. NEP89 quenched the two films, and PET-MAD relaxed them, and then, with every mass set to 25 u, melted the middle of the stack at 5000 K, held it at 3200 K for 4.5 ps, cooled it to 1400 K in 9 ps and then to 100 K, and relaxed it. r²SCAN at 500 eV (PAW, Γ point, dipole correction) then relaxed it for up to 12 steps, towards 0.12 eV/Å. Atoms tagged 0 stayed where the potentials put them, and those tagged 2 moved as one body. The undoped stacks' and crystalline oxides' values were calculated beforehand in the DFT code, with the same PAW files. A threshold shift is the vacuum step of a blank, which is the same stack with a layer of HfO₂, less this stack's. The blank's layer has as many cations as this one. What HSE06 adds to the blank is taken from a blank with eight. No cell was tested for whether bonds still join the silica to the hafnia.", "check_against_measurements": "At this dose the method failed its check. With La, Al and Y, mean shifts from the blank were 0.165 V off, where predicting no shift gives 0.166, though the three came out in the measured order. From the stack with no layer, which wasn't the check's zero, they were 0.05 V off. The measured values were interpolated or scaled from other doses, and the other elements and quantities are unchecked at this one. No measured shift was compared for Li.", "limits": "There is no silicon channel, gate metal or fixed charge, and the layer was put at the interface by hand. The potentials have no explicit long-range electrostatics. PET-MAD's energies favour large dipoles more than r²SCAN's do, so it probably exaggerates differences between layers. The slab's free faces can set its gap. The melt's height is fixed by an assumed volume for each oxide, which the added thickness mostly repeats.", "note": "This is one small glass. Its step scatters from glass to glass by 0.6 to 1.2 V, depending on the layer, so only the mean of many is a prediction. A state's shares are as the DFT code divides it among the atoms, and another division would give other shares.", "zero_of_the_shifts": "The blank only adds HfO₂ to HfO₂, which should shift nothing, yet its vacuum step lies 0.21 ± 0.05 V from that of the stack with no layer, for an unknown cause. So the zero of these shifts is unsure by about that much, and those from the blank were mostly more negative than the measured ones.", "threshold_shift_of_all_cells_V": {"mean": -0.721, "standard_error": 0.085, "cells": 127, "mean_from_the_stack_with_no_layer": -0.509}, "r2SCAN": {"vacuum_step_hafnia_less_silica_eV": -0.032, "slab_gap_eV": 4.335, "highest_filled_state_shares": {"O": 0.95, "Si": 0.0, "Hf": 0.05, "Li": 0.0}, "lowest_empty_state_shares": {"O": 0.65, "Si": 0.17, "Hf": 0.14, "Li": 0.03}, "threshold_shift_V": -1.343, "largest_force_left_eV_per_angstrom": 0.106, "dopants": {"Li": {"effective_coordination_number": 3.2, "oxygen_bond_angstrom": 2.02, "share_of_its_oxygens_on_Si": 0.53, "share_of_its_oxygens_on_Hf": 0.47}}, "Si_O_Si_bridges": 48, "oxygens_on_one_Si": 2, "O_O_bonds": 0}, "structure_from_the_learned_potentials": {"cell_angstrom": [10.5, 10.5, 27.0], "elements": "O O O O Si O O Si O O O Si O O Si O O Si O O O O O O O O O O Si O Si O Si O O Si O Si O O O O Si O Si O O Si O O Si Si Si O O Si O O O O O Si Si O Si Si O Si Si Si O O O O O O O O O O Hf Hf Hf Hf Hf O Hf O O Hf Hf O O O O O O O O Hf O O O Hf Hf O Hf O O Hf Hf O Hf O O Hf O O O O O O Hf O O Hf Hf Hf O O Hf Hf Hf O Hf O O O O O O O O O Li O Li Li Li O", "tags": "010000101011000010001100101101100111011101101010101010001111111000110110212121212221211122121222221122121221111222212111122112112111222211111221111111", "positions_angstrom": [[1.927, 1.31, 7.83], [8.893, 8.111, 12.269], [3.949, 4.829, 6.059], [0.362, 1.265, 5.709], [1.901, 1.433, 6.197], [4.692, 8.739, 5.575], [6.95, 6.435, 12.345], [2.369, 4.428, 6.189], [1.378, 1.36, 12.328], [0.579, 6.617, 7.633], [1.048, 6.482, 11.969], [5.846, 5.283, 12.028], [9.398, 4.539, 7.41], [5.057, 4.369, 8.26], [8.849, 8.543, 6.255], [2.846, 0.21, 5.683], [1.133, 9.103, 12.081], [0.757, 1.27, 8.946], [10.086, 7.746, 5.533], [2.122, 8.178, 6.054], [9.58, 0.187, 12.128], [9.344, 5.414, 11.929], [7.41, 8.107, 5.622], [7.438, 3.297, 8.635], [5.509, 2.375, 10.102], [5.612, 6.641, 6.868], [5.125, 7.916, 9.718], [2.742, 7.778, 10.504], [5.364, 5.053, 6.829], [0.332, 3.562, 12.258], [4.493, 1.281, 10.709], [6.166, 9.104, 7.693], [8.04, 3.655, 7.158], [3.076, 2.049, 10.633], [0.124, 5.143, 9.737], [9.115, 8.133, 9.402], [9.86, 1.13, 8.142], [0.647, 0.072, 11.648], [4.754, 0.725, 12.23], [0.714, 2.551, 9.896], [2.357, 2.89, 5.635], [8.513, 9.494, 10.065], [8.382, 6.671, 11.656], [6.804, 4.389, 6.348], [1.598, 2.74, 11.309], [1.598, 4.3, 7.644], [4.674, 8.528, 12.281], [5.981, 8.136, 6.385], [7.0, 10.006, 12.142], [1.528, 5.65, 5.434], [5.521, 9.882, 12.746], [9.491, 1.085, 6.555], [6.085, 3.688, 9.402], [8.904, 10.156, 6.103], [3.611, 9.394, 7.881], [0.962, 7.053, 6.115], [5.769, 4.222, 13.205], [0.159, 7.967, 9.892], [8.27, 6.903, 10.04], [0.899, 0.07, 10.03], [6.358, 4.712, 10.592], [8.471, 9.58, 11.69], [4.243, 7.556, 11.024], [8.875, 8.168, 7.829], [4.966, 9.235, 8.772], [0.256, 5.11, 8.148], [4.458, 6.093, 11.677], [0.49, 5.018, 11.379], [3.306, 9.262, 6.281], [1.235, 7.826, 11.091], [4.828, 10.494, 9.77], [8.444, 2.309, 6.335], [2.521, 6.848, 21.504], [2.286, 0.383, 17.843], [2.517, 1.599, 21.507], [4.201, 0.799, 15.959], [6.019, 9.288, 21.562], [2.289, 5.749, 17.786], [4.266, 1.638, 19.552], [2.664, 8.981, 14.208], [9.52, 5.477, 20.032], [4.27, 2.891, 21.137], [0.77, 8.14, 21.134], [9.447, 4.518, 16.115], [7.768, 8.141, 21.134], [2.548, 3.004, 17.544], [0.67, 6.997, 17.492], [6.365, 2.941, 16.834], [7.768, 1.641, 19.552], [0.77, 2.89, 21.135], [0.842, 1.866, 17.369], [2.52, 9.288, 21.566], [9.586, 8.347, 17.943], [0.771, 4.362, 19.746], [0.765, 1.639, 19.55], [2.52, 4.04, 21.564], [9.518, 6.845, 21.504], [7.767, 6.89, 19.55], [5.666, 6.382, 14.983], [2.528, 9.955, 15.902], [6.018, 6.847, 21.504], [9.52, 4.036, 21.558], [4.082, 8.636, 16.323], [2.522, 0.227, 20.038], [9.667, 9.618, 16.354], [6.019, 1.598, 21.507], [6.019, 5.477, 20.033], [7.793, 0.232, 16.06], [9.602, 5.722, 17.917], [7.945, 7.225, 17.319], [4.42, 2.227, 17.309], [7.769, 9.614, 19.746], [6.019, 0.227, 20.037], [9.52, 9.285, 21.558], [6.02, 4.039, 21.561], [7.806, 1.682, 17.463], [4.267, 6.888, 19.547], [5.614, 9.52, 14.308], [0.686, 0.618, 15.68], [2.878, 6.173, 14.81], [6.417, 8.39, 17.494], [4.269, 4.361, 19.747], [4.269, 8.139, 21.134], [9.618, 0.498, 17.908], [8.607, 8.109, 15.641], [7.77, 2.891, 21.135], [5.836, 9.829, 16.342], [6.222, 4.514, 15.211], [4.269, 9.612, 19.748], [0.443, 5.894, 15.762], [2.392, 4.674, 16.098], [4.176, 7.631, 14.562], [9.521, 0.226, 20.035], [0.773, 9.613, 19.748], [2.52, 5.476, 20.034], [7.769, 4.363, 19.745], [5.949, 0.649, 17.926], [8.25, 3.927, 14.648], [7.537, 5.391, 16.593], [1.026, 8.58, 16.29], [4.287, 3.879, 15.906], [9.52, 1.594, 21.507], [0.768, 6.888, 19.55], [0.826, 3.354, 15.687], [2.862, 3.86, 9.363], [2.108, 4.31, 11.042], [8.958, 3.855, 12.916], [0.674, 2.118, 14.145], [1.275, 7.244, 14.423], [9.411, 2.942, 17.358]]}, "structure_after_r2SCAN": {"cell_angstrom": [10.5, 10.5, 27.0], "elements": "O O O O Si O O Si O O O Si O O Si O O Si O O O O O O O O O O Si O Si O Si O O Si O Si O O O O Si O Si O O Si O O Si Si Si O O Si O O O O O Si Si O Si Si O Si Si Si O O O O O O O O O O Hf Hf Hf Hf Hf O Hf O O Hf Hf O O O O O O O O Hf O O O Hf Hf O Hf O O Hf Hf O Hf O O Hf O O O O O O Hf O O Hf Hf Hf O O Hf Hf Hf O Hf O O O O O O O O O Li O Li Li Li O", "tags": "010000101011000010001100101101100111011101101010101010001111111000110110212121212221211122121222221122121221111222212111122112112111222211111221111111", "positions_angstrom": [[1.927, 1.31, 7.83], [8.844, 8.241, 12.23], [3.949, 4.829, 6.059], [0.362, 1.265, 5.709], [1.901, 1.433, 6.197], [4.692, 8.739, 5.575], [6.926, 6.547, 12.283], [2.369, 4.428, 6.189], [1.407, 1.454, 12.275], [0.579, 6.617, 7.633], [1.092, 6.543, 11.877], [5.794, 5.417, 11.997], [9.398, 4.539, 7.41], [5.057, 4.369, 8.26], [8.849, 8.543, 6.255], [2.846, 0.21, 5.683], [1.043, 9.143, 12.136], [0.757, 1.27, 8.946], [10.086, 7.746, 5.533], [2.122, 8.178, 6.054], [9.581, 0.302, 12.082], [9.358, 5.552, 11.94], [7.41, 8.107, 5.622], [7.438, 3.297, 8.635], [5.484, 2.41, 10.014], [5.612, 6.641, 6.868], [5.15, 7.958, 9.744], [2.763, 8.016, 10.551], [5.364, 5.053, 6.829], [0.295, 3.64, 12.218], [4.434, 1.353, 10.596], [6.166, 9.104, 7.693], [8.04, 3.655, 7.158], [3.021, 2.12, 10.474], [0.073, 5.173, 9.724], [9.135, 8.192, 9.393], [9.86, 1.13, 8.142], [0.661, 0.148, 11.668], [4.717, 0.917, 12.127], [0.63, 2.572, 9.864], [2.357, 2.89, 5.635], [8.553, 9.579, 10.006], [8.37, 6.782, 11.642], [6.804, 4.389, 6.348], [1.552, 2.798, 11.237], [1.598, 4.3, 7.644], [4.717, 8.724, 12.276], [5.981, 8.136, 6.385], [6.996, 10.195, 11.989], [1.528, 5.65, 5.434], [5.537, 10.133, 12.655], [9.491, 1.085, 6.555], [6.096, 3.73, 9.401], [8.904, 10.156, 6.103], [3.611, 9.394, 7.881], [0.962, 7.053, 6.115], [5.69, 4.445, 13.234], [0.187, 8.036, 9.851], [8.276, 6.977, 10.025], [0.942, 0.092, 10.049], [6.317, 4.75, 10.599], [8.467, 9.71, 11.625], [4.253, 7.706, 11.065], [8.875, 8.168, 7.829], [4.966, 9.235, 8.772], [0.256, 5.11, 8.148], [4.419, 6.22, 11.63], [0.477, 5.096, 11.351], [3.306, 9.262, 6.281], [1.238, 7.921, 11.072], [4.808, 10.526, 9.727], [8.444, 2.309, 6.335], [2.458, 7.677, 21.311], [2.282, 1.216, 17.642], [2.454, 2.427, 21.314], [4.18, 1.539, 15.75], [5.956, 10.117, 21.369], [2.23, 6.558, 17.589], [4.203, 2.467, 19.359], [2.764, 9.769, 14.029], [9.457, 6.306, 19.839], [4.207, 3.72, 20.943], [0.708, 8.969, 20.941], [9.373, 5.266, 15.974], [7.705, 8.97, 20.941], [2.44, 3.805, 17.422], [0.612, 7.781, 17.293], [6.234, 3.762, 16.825], [7.706, 2.47, 19.358], [0.707, 3.719, 20.942], [0.762, 2.653, 17.199], [2.457, 10.117, 21.373], [9.523, 9.143, 17.736], [0.708, 5.191, 19.553], [0.702, 2.468, 19.357], [2.457, 4.868, 21.371], [9.455, 7.674, 21.311], [7.704, 7.719, 19.356], [5.539, 6.95, 14.794], [2.501, 10.724, 15.709], [5.955, 7.676, 21.311], [9.457, 4.865, 21.364], [3.977, 9.387, 16.265], [2.459, 1.056, 19.844], [9.602, 10.406, 16.166], [5.956, 2.427, 21.314], [5.956, 6.306, 19.84], [7.707, 1.036, 15.884], [9.533, 6.529, 17.733], [7.899, 8.004, 17.123], [4.285, 2.947, 17.162], [7.706, 10.442, 19.553], [5.956, 1.056, 19.844], [9.457, 10.114, 21.364], [5.957, 4.868, 21.368], [7.735, 2.491, 17.28], [4.204, 7.717, 19.354], [5.654, 9.969, 14.232], [0.635, 1.383, 15.499], [2.741, 6.898, 14.642], [6.342, 9.124, 17.326], [4.206, 5.19, 19.554], [4.206, 8.968, 20.941], [9.548, 1.294, 17.71], [8.503, 8.928, 15.446], [7.707, 3.72, 20.942], [5.792, 10.577, 16.204], [6.142, 5.121, 15.14], [4.206, 10.44, 19.554], [0.342, 6.659, 15.586], [2.3, 5.405, 15.95], [4.108, 8.287, 14.578], [9.458, 1.055, 19.842], [0.71, 10.442, 19.555], [2.457, 6.305, 19.841], [7.706, 5.192, 19.552], [5.892, 1.424, 17.748], [8.161, 4.439, 14.625], [7.498, 6.169, 16.372], [0.966, 9.344, 16.056], [4.163, 4.569, 15.763], [9.457, 2.423, 21.314], [0.706, 7.716, 19.357], [0.739, 4.093, 15.526], [2.933, 3.891, 9.363], [2.083, 4.355, 10.994], [8.858, 4.042, 12.943], [0.655, 2.726, 14.054], [1.171, 7.992, 14.289], [9.354, 3.745, 17.264]]}, "run_times": ["melt and quench of 2 cells with the learned potential PET-MAD, 64 runs (150 atoms): 2,123 to 4,184 s each on 4 vCPUs (AMD EPYC, Intel Xeon).", "r²SCAN relaxation, 127 runs (150 atoms): 63 to 584 s each on 16 vCPUs (AMD EPYC, Intel Xeon).", "HSE06 single point, 4 runs (150 atoms): 293 to 664 s each on 16 vCPUs (AMD EPYC)."]}